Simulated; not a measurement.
{"formula": "MgCdZn2S4", "space_group": "I-42m", "property": "electronic permittivity and Born charges", "method": {"name": "HSE06 perturbation theory, with the ions held, on the structure from r²SCAN", "program": "dft", "known_error": "In our tests of HSE06 on 19 crystals without moments, the electronic permittivity was typically 2% from the measured one, and at worst 35% too low."}, "notes": ["Those differ slightly, which adds to the error of any difference between the runs, and can by itself fail a check.", "The indices and the reflectance, at normal incidence, hold well below the gap and above the vibrations, and the polarisability is by Clausius and Mossotti's relation. A single permittivity is a mean over directions, and the single index and the reflectance follow from the mean electronic permittivity. The principal indices are listed lowest first, and the birefringence is their spread.", "Tensors have x along a and y in the plane of a and b, and a Born tensor is that of the atom at its site's listed position, with a row for each direction of the field.", "The structure's stability wasn't tested in HSE06.", "The remaining notes are on the crystal's structure and ground state.", "The gap in r²SCAN is typically 20 to 30% too narrow, by our tests."], "caution": "Some of these results are doubtful; see the notes after them.", "values": {"electronic_permittivity": 4.76, "refractive_index": 2.18, "principal_refractive_indices": [2.181, 2.183, 2.183], "birefringence": 0.002, "reflectance_below_the_gap": 0.138, "electronic_polarisability_Å3_per_formula_unit": 23.0, "electronic_permittivity_tensor": [[4.76, 0, 0], [0, 4.76, 0], [0, 0, 4.76]], "born_charges_e": [{"site": "Mg", "mean": 1.94, "tensor": [[1.87, 0, 0], [0, 1.87, 0], [0, 0, 2.08]]}, {"site": "Cd", "mean": 2.1, "tensor": [[1.98, 0, 0], [0, 1.98, 0], [0, 0, 2.34]]}, {"site": "Zn", "mean": 2.03, "tensor": [[2.13, -0.17, 0], [0.17, 2.13, 0], [0, 0, 1.84]]}, {"site": "S", "mean": -2.03, "tensor": [[-2.03, 0.15, 0.03], [0.15, -2.03, 0.03], [0, 0, -2.02]]}]}, "structure": {"cell": {"a": 5.55, "c": 11.262}, "sites": [["Mg", "2a", 0, 0, 0], ["Cd", "2b", 0, 0, 0.5], ["Zn", "4d", 0, 0.5, 0.25], ["S", "8i", 0.2425, 0.2425, 0.1347]], "relaxed_in": "r²SCAN", "starting_structure": "a calculated one from the Alexandria database"}, "ground_state": {"method": "r²SCAN", "program": "dft", "energy_above_hull_meV_per_atom": 25, "magnetic_order": "none"}, "notes_on_the_results": {"notes": ["The field's k-mesh was a little too coarse. So HSE06's response is corrected by two thirds of the change that r²SCAN shows from that mesh to a converged one, since HSE06's electronic permittivity changed by about that share in our tests. Uncorrected, the mean electronic permittivity is 4.67."]}, "run_times": {"this_property": ["HSE06 single point (8 atoms, 32 k-points): 12 s on 16 vCPUs (AMD EPYC).", "HSE06 DFPT permittivity and Born charges with their ground state (8 atoms, 32 k-points): 6.3 min on 16 vCPUs (AMD EPYC).", "r²SCAN DFPT permittivity and Born charges with their ground state (8 atoms, 32 k-points): 66 s on 4 vCPUs (AMD EPYC).", "r²SCAN DFPT permittivity and Born charges with their ground state (8 atoms, 5×5×5 k-mesh, further k-points of its own for the field's response): 18 s on 16 vCPUs (Intel Xeon).", "Together these used 1.9 vCPU-hours."]}}